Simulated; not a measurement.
{"formula": "CdIn2O4", "space_group": "Fd-3m", "property": "relaxed structure and ground state", "method": {"name": "PBE+D3", "program": "dft", "in_general": "The crystal is relaxed with density functional theory in a plane-wave PAW code, using PBE+D3, with spin. That is PBE, a GGA functional, with the D3(BJ) correction for dispersion forces. DFT starts from a learned potential's guess (PET-MAD or PET-OMat) where that lies near the starting structure, and from the starting structure too where the guess goes far. A few collinear magnetic orders are tried wherever a moment survives, and the relaxation keeps the starting symmetry unless such an order lowers it. All this is at 0 K, for perfectly ordered crystals, without zero-point energy, spin–orbit coupling or a Hubbard U.", "caveats": ["It is calculated as a normal spinel, with all the Cd on the tetrahedral sites. Real samples can be partly inverted."]}, "values": {"volume_Å3_per_atom": 14.16, "density_g_per_cm3": 6.8, "formation_energy_eV_per_atom": -1.492, "band_gap_eV": 1.0, "least_direct_gap_eV": 1.06, "magnetic_order": "none"}, "structure": {"origin_choice": 2, "cell": {"a": 9.256}, "sites": [["Cd", "8a", 0.125, 0.125, 0.125], ["In", "16d", 0.5, 0.5, 0.5], ["O", "32e", 0.2628, 0.2628, 0.2628]], "relaxed_in": "PBE+D3", "starting_structure": "a measured one from the Crystallography Open Database", "before_relaxation": {"space_group": "Fd-3m", "origin_choice": 2, "cell": {"a": 9.166}, "sites": [["Cd", "8a", 0.125, 0.125, 0.125], ["In", "16d", 0.5, 0.5, 0.5], ["O", "32e", 0.26, 0.26, 0.26]]}}, "measured": ["Measured at an unlisted temperature: a = 9.166 Å (Zeitschrift für Kristallographie 140, 410, 1974; COD 8104161). The relaxed volume is 3.0% larger. In the measured cell, the relaxed fractional coordinates put every atom within 0.05 Å of its measured place."], "notes_on_the_results": {"notes": ["Relaxed CdIn₂O₄: space group Fd-3m, 14 atoms in the primitive cell, 14.16 Å³ per atom, 6.80 g/cm³", "Neighbours: Cd has 4 O at 2.21 Å [CdO₄ tetrahedron]. In has 6 O at 2.20 Å [InO₆ octahedron, angles 84 to 96°]. O has 3 In at 2.20 Å and 1 Cd at 2.21 Å. The shortest In–In distance is 3.27 Å and Cd–In 3.84 Å.", "Formation energy: −1.492 eV per atom, from hcp Cd (space group P6_3/mmc), fcc In (space group Fm-3m, not its usual form) and O₂ molecules.", "Magnetism: no moments survive from a start with parallel spins.", "Band gap (PBE+D3): 1.00 eV, indirect, from L to Γ. The least direct gap is 1.06 eV, at Γ."]}, "run_times": {"this_calculation": ["PBE+D3 single point, 2 runs (14 atoms): 8 s (4×4×4 k-mesh, spin-polarised) and 9 s (6×6×6 k-mesh) on 4 vCPUs (Intel Xeon).", "PBE+D3 relaxation, 2 runs (14 atoms): 9 s (5×5×5 k-mesh, 2 steps) and 11 s (4×4×4 k-mesh, 5 steps) on 4 vCPUs (Intel Xeon).", "PBE+D3 single point with band energies, 2 runs (14 atoms, 5×5×5 k-mesh): 5 s (bands at 16 k-points) and 10 s (bands at 29 k-points) on 4 vCPUs.", "s-dftd3, D3 dispersion energies at several volumes (14 atoms): 2 s on 4 vCPUs (Intel Xeon).", "Together these used 3.6 vCPU-minutes."]}}